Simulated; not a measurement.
{"formula": "AgTe2Se4", "space_group": "P-1", "property": "surface energy and work function", "of": {"face": "(1 1 0)", "termination": "half a plane of Te, with 2 Se at 0.95 Å beneath it as cut"}, "method": {"name": "r²SCAN+rVV10 on a slab", "program": "dft"}, "notes": ["The cut leaves half of one plane on each side, and a face that ends in a whole plane can have very different values.", "The cut breaks 7.3 Te–Se (2.79 to 2.84 Å) and 3.7 Ag–Se (2.81 Å) bonds per nm², besides 1.8 Te–Se (3.33 Å) contacts, for the two new faces together.", "The slab is bare and stoichiometric. A learned potential (PET-OMat) chose its cut and starting positions, from which r²SCAN+rVV10 relaxed it.", "The values leave out spin–orbit coupling."], "caution": "Some of these results are doubtful; see the notes after them.", "structure": {"cell": {"a": 4.094, "b": 6.833, "c": 7.122, "alpha": 71.03, "beta": 84.17, "gamma": 88.77}, "sites": [["Ag", "1a", 0, 0, 0], ["Te", "1e", 0.5, 0.5, 0], ["Te", "1g", 0, 0.5, 0.5], ["Se", "2i", 0.0303, 0.7393, 0.7496], ["Se", "2i", 0.4412, 0.7758, 0.2198]], "relaxed_in": "r²SCAN+rVV10", "starting_structure": "a calculated one from the Alexandria database", "slab": {"atoms": 56, "thickness_A": 13.7, "surface_cell": {"a": 7.89, "b": 14.24, "gamma": 76.8}}}, "values": {"surface_energy_J_per_m2": null, "work_function_eV": null}, "ground_state": {"method": "r²SCAN+rVV10", "program": "dft", "energy_above_hull_meV_per_atom": 65, "magnetic_order": "none"}, "notes_on_the_results": {"notes": ["More than 3.5 Å below the face, neighbouring atoms move 2.7 Å against each other as the slab relaxes, so it may no longer be a piece of this crystal. So its figures are unreliable, and none is given as a value."], "on_the_method": {"known_error": "None applies, since it gives no value."}}, "run_times": {"this_property": ["The learned potential PET-OMat, first guess at the structure, which DFT may not use (7 atoms): 14 s on 4 vCPUs (AMD EPYC).", "The learned potential PET-OMat, screening and relaxations of candidate slabs, 3 runs (at most 112 atoms): from 44 s (1 face) to 7.6 min (16 faces) on 16 vCPUs (AMD EPYC), summing to 10 min.", "r²SCAN+rVV10 relaxation in a fixed cell, 4 runs (cell with vacuum): from 90 s (28 atoms, 25 k-points, 16 steps) to 4.5 min (56 atoms, 15 k-points, 17 steps) on 16 vCPUs (AMD EPYC), summing to 9.7 min.", "r²SCAN+rVV10 single point, 8 runs: from 37 s (28 atoms, 49 k-points, cell with vacuum) to 77 s (56 atoms, 28 k-points, cell with vacuum) on 16 vCPUs (AMD EPYC), summing to 6.8 min.", "r²SCAN+rVV10 single point with band energies (28 atoms, 56 k-points, bands at 20 k-points, cell with vacuum): 54 s on 16 vCPUs (AMD EPYC).", "Together these used 7.3 vCPU-hours.", "These runs were for 4 cuts of its faces together."]}}